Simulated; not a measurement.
{"material": "amorphous SiO₂/largely crystalline HfO₂ with an oxide layer of 75% Al and 25% B", "family": "dipole layers between amorphous silica and largely crystalline hafnia", "design": {"dopant": "Al", "codopant": "B", "share": 25}, "added_cations_1e14_per_cm2": {"Al": 5.44, "B": 1.81}, "method": "Learned potentials made this structure. NEP89 quenched the two films, and PET-MAD relaxed them, and then, with every mass set to 25 u, melted the middle of the stack at 5000 K, held it at 3200 K for 4.5 ps, cooled it to 1400 K in 9 ps and then to 100 K, and relaxed it. r²SCAN at 500 eV (PAW, Γ point, dipole correction) then relaxed it for up to 12 steps, towards 0.12 eV/Å. Atoms tagged 0 stayed where the potentials put them, and those tagged 2 moved as one body. The undoped stacks' and crystalline oxides' values were calculated beforehand in the DFT code, with the same PAW files. A threshold shift is the vacuum step of a blank, which is the same stack with a layer of HfO₂, less this stack's.", "check_against_measurements": "This method missed its check: for six elements, differences between mean shifts were 0.32 V off, where 0.25 was allowed and predicting no change gives 0.44. That supports a large change's direction, and not its size. The other quantities are unchecked. Measured with Al alone, in other stacks: +40 mV for each 10¹⁴/cm² (Suarez-Segovia et al., IEEE Electron Device Letters), and +0.12 V for 0.56 nm of its oxide (Zheng et al., IEEE Transactions on Electron Devices, 2022). No measured shift was compared for B.", "limits": "There is no silicon channel, gate metal or fixed charge, and the layer was put at the interface by hand. The potentials have no explicit long-range electrostatics. PET-MAD's energies favour large dipoles more than r²SCAN's do, so it probably exaggerates differences between layers. The slab's free faces can set its gap. The melt's height is fixed by an assumed volume for each oxide, which the added thickness mostly repeats.", "note": "This is one small glass. Its step scatters from glass to glass by 0.6 to 1.2 V, depending on the layer, so only the mean of many is a prediction. A state's shares are as the DFT code divides it among the atoms, and another division would give other shares.", "zero_of_the_shifts": "The blank only adds HfO₂ to HfO₂, which should shift nothing, yet its vacuum step lies 0.26 ± 0.05 V from that of the stack with no layer, for an unknown cause. So the zero of these shifts is unsure by about that much, and those from the blank were mostly more negative than the measured ones.", "threshold_shift_of_all_cells_V": {"mean": 0.13, "standard_error": 0.077, "cells": 128, "mean_from_the_stack_with_no_layer": 0.394}, "r2SCAN": {"vacuum_step_hafnia_less_silica_eV": -2.119, "slab_gap_eV": 3.898, "highest_filled_state_shares": {"O": 0.95, "Si": 0.04, "Hf": 0.0, "Al": 0.01, "B": 0.0}, "lowest_empty_state_shares": {"O": 0.42, "Si": 0.0, "Hf": 0.58, "Al": 0.0, "B": 0.0}, "threshold_shift_V": 0.575, "largest_force_left_eV_per_angstrom": 0.529, "dopants": {"Al": {"effective_coordination_number": 4.0, "oxygen_bond_angstrom": 1.769, "share_of_its_oxygens_on_Si": 0.36, "share_of_its_oxygens_on_Hf": 0.59}, "B": {"effective_coordination_number": 2.79, "oxygen_bond_angstrom": 1.358, "share_of_its_oxygens_on_Si": 0.67, "share_of_its_oxygens_on_Hf": 0.0}}, "Si_O_Si_bridges": 41, "oxygens_on_one_Si": 14, "O_O_bonds": 0}, "structure_from_the_learned_potentials": {"cell_angstrom": [10.5, 10.5, 29.0], "elements": "O Si Si Si O O O Si O O O O O O O Si O O Si Si O O Si O O Si O O Si O Si O Si O Si O O O Si O O O O O Si Si O O O Si O O O O Si O O Si O O O O O Si O Si O Si Si Si O O O O O Hf O Hf O O Hf Hf Hf Hf Hf O O O Hf O O O O Hf O Hf O O O O O O O O O O O O O Hf O Hf Hf O Hf Hf O O O O Hf Hf O O O Hf O O Hf O Hf Hf Hf O O O Hf O O O O Hf O O O Al O O Al O O B O Al Al O Al O O O O B Al O", "tags": "11101010011010101100010010001110100001111110111101101010100001010011101011112111111121212122222122121222122212212221111121112221112222112212212111111111111111111111", "positions_angstrom": [[1.351, 5.186, 13.01], [7.572, 9.277, 10.536], [1.52, 9.011, 12.164], [6.634, 8.382, 7.673], [4.751, 0.412, 13.133], [3.826, 2.789, 8.988], [7.158, 0.449, 11.03], [9.465, 2.589, 8.44], [0.504, 2.255, 7.977], [7.993, 7.27, 13.422], [0.739, 8.534, 10.576], [0.215, 10.23, 7.934], [1.653, 7.843, 13.145], [9.564, 5.928, 6.253], [2.837, 9.804, 11.73], [0.152, 10.073, 6.299], [9.083, 2.194, 9.96], [6.996, 3.179, 11.104], [8.408, 1.641, 6.004], [4.251, 2.934, 7.448], [5.741, 6.997, 7.675], [4.584, 8.777, 15.143], [5.97, 5.375, 7.596], [7.142, 5.053, 6.532], [6.573, 8.568, 11.687], [5.689, 0.572, 6.266], [8.088, 7.968, 7.129], [10.138, 7.206, 8.564], [10.482, 10.105, 10.706], [8.525, 4.905, 14.175], [6.227, 4.548, 10.646], [8.391, 1.663, 7.638], [3.498, 3.266, 10.512], [6.766, 9.087, 9.115], [2.854, 0.858, 6.311], [1.548, 0.157, 5.639], [4.211, 0.313, 5.596], [1.012, 0.721, 10.138], [10.067, 7.296, 10.158], [10.243, 7.126, 14.799], [4.656, 4.307, 10.953], [0.234, 10.053, 12.311], [2.085, 4.066, 10.657], [4.683, 4.481, 7.149], [8.733, 6.488, 14.622], [4.549, 7.161, 14.826], [6.701, 5.829, 11.505], [9.066, 10.017, 10.066], [3.076, 2.492, 6.386], [7.921, 1.858, 11.049], [0.192, 5.958, 10.764], [6.43, 4.784, 9.031], [8.63, 7.768, 10.662], [9.149, 4.119, 8.044], [6.693, 7.151, 12.462], [2.651, 0.53, 7.922], [4.967, 6.234, 16.171], [9.586, 7.378, 7.03], [9.504, 0.503, 5.605], [8.792, 3.213, 5.605], [6.974, 1.133, 5.415], [3.489, 1.912, 11.369], [6.045, 9.573, 6.76], [3.36, 0.708, 12.448], [5.433, 1.809, 7.302], [8.686, 4.574, 6.55], [9.576, 0.419, 14.847], [8.32, 1.197, 14.216], [0.908, 4.74, 11.564], [1.196, 0.878, 8.556], [8.861, 1.826, 12.577], [10.424, 8.464, 6.133], [0.203, 3.321, 18.129], [3.004, 0.423, 17.849], [1.867, 2.547, 19.904], [8.507, 6.898, 17.936], [10.219, 1.315, 21.77], [3.216, 4.122, 19.516], [4.835, 7.995, 19.954], [8.507, 2.89, 19.982], [4.836, 1.624, 17.893], [9.941, 4.377, 19.568], [10.002, 9.542, 19.361], [6.734, 9.31, 19.537], [6.719, 5.094, 23.158], [10.393, 0.307, 17.632], [4.97, 9.046, 23.523], [5.154, 5.178, 19.206], [4.971, 7.678, 22.052], [3.435, 3.203, 17.656], [3.215, 3.844, 21.572], [6.719, 6.562, 21.764], [10.222, 3.844, 21.575], [10.219, 5.093, 23.161], [3.217, 1.315, 21.767], [10.454, 9.597, 16.003], [4.966, 3.797, 23.523], [1.472, 9.043, 23.524], [4.873, 2.677, 19.893], [10.218, 6.563, 21.768], [3.224, 3.432, 14.721], [1.471, 3.796, 23.535], [1.468, 0.986, 23.585], [8.469, 0.989, 23.584], [8.022, 6.716, 16.05], [8.465, 6.241, 23.582], [6.726, 3.842, 21.575], [4.97, 0.987, 23.577], [6.635, 7.915, 18.04], [4.97, 2.428, 22.051], [6.726, 9.091, 21.569], [1.356, 1.569, 18.194], [1.468, 7.678, 22.05], [1.468, 6.239, 23.582], [8.47, 7.68, 22.05], [4.86, 6.894, 18.182], [6.457, 2.674, 17.761], [8.536, 7.952, 19.882], [1.239, 2.242, 16.17], [1.441, 5.107, 20.006], [10.219, 10.34, 23.155], [3.132, 9.479, 19.464], [1.329, 10.475, 19.678], [10.343, 6.048, 18.314], [3.221, 6.564, 21.768], [6.721, 10.343, 23.154], [10.221, 9.092, 21.568], [8.282, 10.495, 19.417], [6.724, 3.729, 19.401], [1.597, 7.945, 19.756], [1.468, 2.43, 22.059], [8.471, 2.432, 22.057], [3.218, 10.339, 23.154], [8.474, 3.798, 23.534], [9.775, 8.466, 17.583], [0.155, 2.798, 13.916], [3.218, 5.092, 23.159], [6.723, 1.314, 21.764], [5.134, 0.013, 19.175], [4.971, 6.24, 23.585], [8.472, 9.046, 23.525], [3.193, 4.764, 16.07], [3.218, 9.091, 21.567], [3.582, 8.467, 17.725], [7.125, 0.164, 14.304], [1.819, 2.384, 14.491], [4.794, 0.506, 16.13], [9.033, 3.974, 16.264], [1.448, 6.444, 18.87], [1.244, 5.032, 15.842], [10.243, 3.587, 11.708], [8.458, 3.849, 15.058], [7.852, 2.657, 14.722], [1.319, 6.454, 14.19], [3.47, 9.714, 16.41], [2.248, 1.041, 13.548], [5.452, 10.392, 14.574], [2.93, 5.839, 18.074], [1.838, 9.538, 15.791], [8.062, 5.23, 19.035], [5.41, 6.938, 13.494], [10.002, 2.799, 12.758], [0.213, 3.704, 16.398], [3.041, 6.509, 14.815]]}, "structure_after_r2SCAN": {"cell_angstrom": [10.5, 10.5, 29.0], "elements": "O Si Si Si O O O Si O O O O O O O Si O O Si Si O O Si O O Si O O Si O Si O Si O Si O O O Si O O O O O Si Si O O O Si O O O O Si O O Si O O O O O Si O Si O Si Si Si O O O O O Hf O Hf O O Hf Hf Hf Hf Hf O O O Hf O O O O Hf O Hf O O O O O O O O O O O O O Hf O Hf Hf O Hf Hf O O O O Hf Hf O O O Hf O O Hf O Hf Hf Hf O O O Hf O O O O Hf O O O Al O O Al O O B O Al Al O Al O O O O B Al O", "tags": "11101010011010101100010010001110100001111110111101101010100001010011101011112111111121212122222122121222122212212221111121112221112222112212212111111111111111111111", "positions_angstrom": [[1.767, 5.07, 12.826], [7.585, 9.313, 10.528], [1.595, 9.043, 12.114], [6.634, 8.382, 7.673], [4.827, 0.548, 13.09], [3.826, 2.789, 8.988], [7.16, 0.505, 11.011], [9.465, 2.589, 8.44], [0.504, 2.255, 7.977], [7.976, 7.172, 13.443], [0.778, 8.581, 10.553], [0.215, 10.23, 7.934], [1.777, 7.855, 13.063], [9.564, 5.928, 6.253], [2.908, 9.862, 11.708], [0.152, 10.073, 6.299], [9.09, 2.246, 9.973], [6.987, 3.228, 11.131], [8.408, 1.641, 6.004], [4.251, 2.934, 7.448], [5.741, 6.997, 7.675], [4.618, 8.904, 15.09], [5.97, 5.375, 7.596], [7.142, 5.053, 6.532], [6.63, 8.617, 11.711], [5.689, 0.572, 6.266], [8.088, 7.968, 7.129], [10.138, 7.206, 8.564], [10.503, 10.136, 10.726], [8.257, 4.786, 14.289], [6.199, 4.576, 10.64], [8.391, 1.663, 7.638], [3.473, 3.3, 10.471], [6.766, 9.087, 9.115], [2.854, 0.858, 6.311], [1.548, 0.157, 5.639], [4.211, 0.313, 5.596], [1.018, 0.749, 10.139], [10.096, 7.332, 10.154], [10.35, 6.529, 14.409], [4.622, 4.338, 10.938], [0.308, 10.07, 12.32], [2.029, 4.051, 10.428], [4.683, 4.481, 7.149], [8.782, 6.319, 14.549], [4.594, 7.278, 14.794], [6.66, 5.88, 11.466], [9.078, 10.072, 10.113], [3.076, 2.492, 6.386], [7.916, 1.913, 11.043], [0.25, 6.036, 10.825], [6.43, 4.784, 9.031], [8.666, 7.808, 10.662], [9.149, 4.119, 8.044], [6.705, 7.178, 12.446], [2.651, 0.53, 7.922], [5.134, 6.448, 16.14], [9.586, 7.378, 7.03], [9.504, 0.503, 5.605], [8.792, 3.213, 5.605], [6.974, 1.133, 5.415], [3.416, 1.996, 11.401], [6.045, 9.573, 6.76], [3.407, 0.761, 12.44], [5.433, 1.809, 7.302], [8.686, 4.574, 6.55], [9.599, 0.551, 14.827], [8.313, 1.187, 14.136], [0.995, 4.746, 11.47], [1.196, 0.878, 8.556], [8.895, 1.897, 12.58], [10.424, 8.464, 6.133], [0.506, 3.556, 18.15], [3.295, 0.628, 17.907], [2.15, 2.854, 20.01], [8.872, 7.216, 17.88], [10.543, 1.604, 21.802], [3.556, 4.396, 19.547], [5.17, 8.23, 19.964], [8.825, 3.193, 20.009], [5.13, 1.81, 17.87], [10.266, 4.666, 19.563], [10.247, 9.857, 19.474], [7.026, 9.504, 19.562], [7.043, 5.383, 23.191], [10.525, 0.835, 18.008], [5.294, 9.335, 23.556], [5.461, 5.423, 19.201], [5.295, 7.967, 22.085], [3.589, 3.322, 17.737], [3.539, 4.132, 21.605], [7.043, 6.85, 21.796], [10.546, 4.132, 21.608], [10.543, 5.381, 23.194], [3.541, 1.603, 21.8], [10.745, 10.396, 16.265], [5.29, 4.085, 23.556], [1.796, 9.331, 23.557], [5.184, 2.936, 19.916], [10.542, 6.851, 21.801], [3.375, 3.361, 14.875], [1.795, 4.085, 23.568], [1.792, 1.274, 23.618], [8.793, 1.278, 23.616], [8.379, 6.751, 16.069], [8.789, 6.529, 23.615], [7.05, 4.13, 21.608], [5.294, 1.276, 23.61], [6.952, 8.135, 18.021], [5.294, 2.717, 22.084], [7.05, 9.38, 21.602], [1.719, 1.837, 18.372], [1.792, 7.966, 22.082], [1.792, 6.528, 23.615], [8.794, 7.968, 22.083], [5.178, 7.113, 18.124], [6.694, 2.943, 17.756], [8.849, 8.222, 19.906], [1.233, 2.05, 16.154], [1.761, 5.376, 20.024], [10.543, 10.628, 23.188], [3.459, 9.69, 19.497], [1.677, 10.722, 19.762], [10.68, 6.385, 18.335], [3.545, 6.852, 21.8], [7.045, 10.632, 23.187], [10.545, 9.381, 21.601], [8.514, 10.762, 19.583], [7.047, 3.99, 19.391], [1.969, 8.18, 19.805], [1.792, 2.719, 22.092], [8.795, 2.721, 22.089], [3.542, 10.628, 23.187], [8.798, 4.086, 23.566], [10.018, 8.934, 17.564], [0.291, 2.829, 13.873], [3.542, 5.38, 23.192], [7.047, 1.602, 21.797], [5.468, 0.251, 19.163], [5.295, 6.528, 23.618], [8.796, 9.335, 23.558], [3.324, 4.828, 16.087], [3.542, 9.38, 21.6], [3.895, 8.672, 17.752], [7.214, 0.061, 14.147], [1.935, 2.405, 14.494], [5.036, 0.625, 16.117], [9.12, 3.768, 16.227], [1.795, 6.705, 18.886], [1.416, 4.877, 15.933], [10.26, 3.686, 11.729], [8.372, 3.717, 15.122], [7.731, 2.542, 14.779], [1.501, 6.379, 13.938], [3.674, 9.891, 16.44], [2.33, 1.032, 13.587], [5.54, 10.455, 14.499], [3.234, 6.033, 18.074], [2.018, 9.749, 15.948], [8.388, 5.495, 18.959], [5.382, 7.028, 13.434], [10.076, 2.852, 12.755], [0.292, 3.618, 16.39], [3.114, 6.537, 14.814]]}, "run_times": ["melt and quench of 2 cells with the learned potential PET-MAD, 64 runs (164 atoms): 2,180 to 7,327 s each on 4 vCPUs (AMD EPYC, Intel Xeon).", "r²SCAN relaxation, 128 runs (164 atoms): 112 to 1,046 s each on 16 vCPUs (AMD EPYC, Intel Xeon).", "HSE06 single point, 4 runs (164 atoms): 366 to 703 s each on 16 vCPUs (AMD EPYC)."]}